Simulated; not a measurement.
{"series": "XPS lines: Interstitial H inside the electrode, for monoclinic HfO₂ between electrodes, by the electrode", "what_changes": "the electrode. The atom with the hole differs too, as each member says", "about": "These values are gathered from the members' own records, and the series may have further members that aren't given here. A pair of members is compared in the methods that have both. The methods disagree on it if two put it in opposite orders, each by more than any stated margin, and it's otherwise too close to tell if one is within that margin. Signs are counted likewise. A percentage is null where the mean size is within the margin. Agreement between methods doesn't show that they're right.", "quantities": [{"quantity": "the change that the defect makes in an atom's N 1s binding energy, in eV", "methods_and_checks": ["XPS binding energies by ΔSCF in VASP 6.6.1, with plane waves to 420 eV and PAW potentials, in the meta-GGA r²SCAN, the meta-GGA LAK and the GGA PBEsol, each self-consistent. A binding energy is the total energy with one core electron taken from one atom, less the ground state's, with the atoms held. The valence electrons relax about the hole. The hole is spherical and has no spin, and the other core electrons are frozen, so there are no multiplets, spin–orbit splittings, satellites or widths. The structures were relaxed beforehand in our DFT code's r²SCAN. The runs have the one k-point (¼, ¼, 0), 0.2 eV of Gaussian smearing and no spin. The electron goes to the Fermi level, so the cell stays neutral. The hole's periodic images are removed by this study's own model of a Gaussian charge between grounded plates, with the oxide's calculated optical permittivity. The metal's electrons screen the hole, partly on its own atom, whose gain is counted in the bands within about 1 eV of the Fermi level. Holes are made only in the metal and within about 5.5 Å of it, since in so small a cell a further one and its images can pull the oxide's conduction band down to the Fermi level. The defect has the lowest form that a search found near its site, from starts that were built by rule or proposed by learned potentials. It's named as it was built, and its bonds show what it became. Only a few of the added and near atoms have a hole. Most near ones were picked for a bond to an added atom or for the largest change of their potential in our DFT code, so they aren't typical. The Fermi level sets its charge. Its own images are removed by that model too, with the static permittivity and a charge that is fitted to the far atoms' levels. Each binding energy is calculated as a difference from the same line in a gas, and put on an absolute scale by the measured N 1s at 405.56 eV in NH₃ (as given in Huang, J. Chem. Theory Comput., 20, 7990, 2024). A shift uses no measured value. Against measurements, this study's HSE06 values (r²SCAN's at metals) were off on average by 0.32 eV (28.4%) in 55 shifts of atoms at interfaces or defects (with the right sign in 50 of the 51 of 0.3 eV or more), 0.33 eV (12.1%) in 16 shifts between layers (with the right sign in 16 of the 16 of 0.3 eV or more) and 0.42 eV (42% of a typical shift of 1 eV) in 38 lines counted from another element's or from a metal's Fermi level. Our marks are 25% with nine right signs in ten for each of the first two groups, and 0.5 eV for the third. By those, the first misses. Without GeO₂'s values, whose miss led us to change Ge's PAW file, the first group was 0.29 eV (26.6%) off, and the first misses. 49 more measured values have no calculated one. A measured peak's assignment to a bonding is itself often inferred, and some were measured on another shell, as Ga's and Ge's 3d. As a test of the frozen core, HSE06's shifts between gas molecules were set against all-electron ΔSCF in PySCF: N 1s was, on average over 5 shifts, 0.07 eV (2%) off. Each value is one atom's, in one small model, and atoms of one bonding differ by a few tenths of an eV in a glass. The core is frozen but for the hole."], "members": [{"member": "TiN(001) with 3.7 more O per nm², on the oxide's (010) face: interstitial H, 2.7 Å into the electrode from the electrode's outer plane at interface 1: N89, bonded to the added H, with bonds to three Ti and one H", "r²SCAN": 0.71, "LAK": 0.79, "PBEsol": 0.58}, {"member": "TiN(001), on the oxide's (010) face: interstitial H, 3.1 Å into the electrode from the electrode's outer plane at interface 1: N73, 3.4 Å from the defect's centre, with bonds to six Ti", "r²SCAN": -0.04, "LAK": -0.04, "PBEsol": -0.04}], "agreement": {"margin": 0.1, "all methods": {"on_each_member's_sign": {"agree": 1, "disagree": 0, "too_close_to_tell": 1}, "on_each_pair's_order": {"agree": 1, "disagree": 0}}, "LAK against r²SCAN": {"on_each_member's_sign": {"agree": 1, "disagree": 0, "too_close_to_tell": 1}, "on_each_pair's_order": {"agree": 1, "disagree": 0}, "mean_difference": 0.04, "mean_absolute_difference_as_percent_of_the_mean_size": 10.7, "mean_absolute_difference_in_changes_between_members_as_percent_of_their_mean_size": 10.7}, "PBEsol against r²SCAN": {"on_each_member's_sign": {"agree": 1, "disagree": 0, "too_close_to_tell": 1}, "on_each_pair's_order": {"agree": 1, "disagree": 0}, "mean_difference": -0.065, "mean_absolute_difference_as_percent_of_the_mean_size": 17.3, "mean_absolute_difference_in_changes_between_members_as_percent_of_their_mean_size": 17.3}}}, {"quantity": "the change that the defect makes in an atom's Ti 2p binding energy, in eV", "methods_and_checks": ["XPS binding energies by ΔSCF in VASP 6.6.1, with plane waves to 420 eV and PAW potentials, in the meta-GGA r²SCAN, the meta-GGA LAK and the GGA PBEsol, each self-consistent. A binding energy is the total energy with one core electron taken from one atom, less the ground state's, with the atoms held. The valence electrons relax about the hole. The hole is spherical and has no spin, and the other core electrons are frozen, so there are no multiplets, spin–orbit splittings, satellites or widths. The structures were relaxed beforehand in our DFT code's r²SCAN. The runs have the one k-point (¼, ¼, 0), 0.2 eV of Gaussian smearing and no spin. The electron goes to the Fermi level, so the cell stays neutral. The hole's periodic images are removed by this study's own model of a Gaussian charge between grounded plates, with the oxide's calculated optical permittivity. The metal's electrons screen the hole, partly on its own atom, whose gain is counted in the bands within about 1 eV of the Fermi level. Holes are made only in the metal and within about 5.5 Å of it, since in so small a cell a further one and its images can pull the oxide's conduction band down to the Fermi level. The defect has the lowest form that a search found near its site, from starts that were built by rule or proposed by learned potentials. It's named as it was built, and its bonds show what it became. Only a few of the added and near atoms have a hole. Most near ones were picked for a bond to an added atom or for the largest change of their potential in our DFT code, so they aren't typical. The Fermi level sets its charge. Its own images are removed by that model too, with the static permittivity and a charge that is fitted to the far atoms' levels. Each binding energy is calculated as a difference from the same line in a gas, and put on an absolute scale by the measured Ti 2p₃/₂ at 465.4 eV in TiCl₄ (as given in Kahk, Faraday Discuss., 236, 364, 2022). A shift uses no measured value. Against measurements, this study's HSE06 values (r²SCAN's at metals) were off on average by 0.32 eV (28.4%) in 55 shifts of atoms at interfaces or defects (with the right sign in 50 of the 51 of 0.3 eV or more), 0.33 eV (12.1%) in 16 shifts between layers (with the right sign in 16 of the 16 of 0.3 eV or more) and 0.42 eV (42% of a typical shift of 1 eV) in 38 lines counted from another element's or from a metal's Fermi level. Our marks are 25% with nine right signs in ten for each of the first two groups, and 0.5 eV for the third. By those, the first misses. Without GeO₂'s values, whose miss led us to change Ge's PAW file, the first group was 0.29 eV (26.6%) off, and the first misses. 49 more measured values have no calculated one. A measured peak's assignment to a bonding is itself often inferred, and some were measured on another shell, as Ga's and Ge's 3d. As a test of the frozen core, HSE06's shifts between gas molecules were set against all-electron ΔSCF in PySCF: Ti 2p was, in one shift, 0.29 eV (7%) too large. Each value is one atom's, in one small model, and atoms of one bonding differ by a few tenths of an eV in a glass. The core is frozen but for the hole."], "members": [{"member": "TiN(001) with 3.7 more O per nm², on the oxide's (010) face: interstitial H, 2.7 Å into the electrode from the electrode's outer plane at interface 1: Ti71, bonded to the added H, with bonds to five N and one H", "r²SCAN": -0.18, "LAK": -0.19, "PBEsol": -0.18}, {"member": "TiN(001) with 3.7 more O per nm², on the oxide's (010) face: interstitial H, 2.7 Å into the electrode from the electrode's outer plane at interface 1: Ti92, bonded to the added H, with bonds to five N and one H", "r²SCAN": -0.21, "LAK": -0.22, "PBEsol": -0.19}, {"member": "TiN(001), on the oxide's (010) face: interstitial H, 3.1 Å into the electrode from the electrode's outer plane at interface 1: Ti94, bonded to the added H, with bonds to six N and one H", "r²SCAN": -0.02, "LAK": -0.01, "PBEsol": -0.03}, {"member": "Ti₃AlC(001), on the oxide's (001) face: interstitial H, 4.1 Å into the electrode from the electrode's outer plane at interface 1: Ti55, bonded to the added H, with bonds to two Al, two C and one H", "r²SCAN": -0.03, "LAK": -0.04, "PBEsol": -0.02}], "agreement": {"margin": 0.1, "all methods": {"on_each_member's_sign": {"agree": 2, "disagree": 0, "too_close_to_tell": 2}, "on_each_pair's_order": {"agree": 4, "disagree": 0, "too_close_to_tell": 2}}, "LAK against r²SCAN": {"on_each_member's_sign": {"agree": 2, "disagree": 0, "too_close_to_tell": 2}, "on_each_pair's_order": {"agree": 4, "disagree": 0, "too_close_to_tell": 2}, "mean_difference": -0.005, "mean_absolute_difference_as_percent_of_the_mean_size": 9.1, "mean_absolute_difference_in_changes_between_members_as_percent_of_their_mean_size": 8.3}, "PBEsol against r²SCAN": {"on_each_member's_sign": {"agree": 2, "disagree": 0, "too_close_to_tell": 2}, "on_each_pair's_order": {"agree": 4, "disagree": 0, "too_close_to_tell": 2}, "mean_difference": 0.005, "mean_absolute_difference_as_percent_of_the_mean_size": 9.1, "mean_absolute_difference_in_changes_between_members_as_percent_of_their_mean_size": 13.9}}}]}